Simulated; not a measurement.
{"formula": "Cu2InAlTe4", "space_group": "I-42m", "property": "point defect", "of": {"defect": "F on Te's site"}, "method": {"name": "HSE06 supercell at one k-point, with the atoms held where r²SCAN+rVV10 left them after a search in PBEsol, and corrected for its size", "program": "VASP 6.6.1, with our DFT code for the band gap and the permittivities, and pydefect 0.10.1 for the correction"}, "notes": ["Charges from +1 to −1 were calculated, in a supercell of 48 atoms whose images lie 11.4 Å apart. There, at one mean-value k-point, away from Γ, VASP relaxed eleven defect structures with PBEsol, and then, with r²SCAN+rVV10, the best at each charge that the defect held. A relaxation stops, often at its first step in the second functional, once it is predicted to gain under 4 meV more in the first or 8 meV in the second, and that gain is counted. One that runs out of steps may have up to 50 meV left. The size correction (after Kumagai and Oba) uses a static permittivity of 11.5 to 12.0 by axis.", "Only the nearest neighbours are listed, so longer bonds may be left out.", "The remaining notes are on the crystal's structure and ground state.", "r²SCAN+rVV10 puts Cu's and Ag's filled d levels too high, so such a compound's gap is typically 0.6 to 1.1 eV too narrow, and can close.", "With spin–orbit coupling a gap in r²SCAN+rVV10 is usually too narrow, so it needn't be nearer the real one than the gap without."], "structure": {"cell": {"a": 6.1, "c": 12.197}, "sites": [["Cu", "4d", 0, 0.5, 0.25], ["In", "2a", 0, 0, 0], ["Al", "2b", 0, 0, 0.5], ["Te", "8i", 0.2372, 0.2372, 0.3638]], "relaxed_in": "r²SCAN+rVV10", "starting_structure": "a calculated one from the Alexandria database"}, "values": {"host_band_gap_eV": 1.19, "stable_charges": [1, -1], "further_charges_may_be_stable": true, "transition_levels": [{"charges": "+1/-1", "above_valence_band_eV": 0.58, "below_conduction_band_eV": 0.61}]}, "ground_state": {"method": "r²SCAN+rVV10", "program": "our DFT code", "energy_above_hull_meV_per_atom": 3, "magnetic_order": "none"}, "notes_on_the_results": {"notes": ["VASP then ran HSE06 on three of the defect's structures and on the perfect cell, with the atoms held. Those are the states that were stable in r²SCAN or might become so, and the hybrid hasn't tested any other charge. The valence-band top is the perfect cell's highest level, moved by r²SCAN's step from its k-point to the true top, and the gap of 1.2 eV is HSE06's by our DFT code. These values leave out spin–orbit coupling, which narrows the ground state's gap by 0.16 eV.", "As the Fermi level rises through the gap, the defect's charge goes from +1 to −1. (+1/−1) lies 0.58 eV above the valence-band top and 0.61 eV below the conduction-band bottom. It takes more than one electron at once, but there the charge 0 lies 0.03 eV higher, so near that a negative U isn't shown.", "Counting from the valence-band top, the study from r²SCAN+rVV10's energies, in the same gap, has (+1/−1) at 0.50 eV.", "At a charge of +1, it has 1 Al at 1.69 Å, where Te had 2 Cu at 2.57 Å, 1 Al at 2.64 Å and 1 In at 2.81 Å (of which 2 Cu are now 3.74 to 3.77 Å away and 1 In is now 3.09 Å away), and lies 1.0 Å off the site. At a charge of −1, it has 1 Al at 1.69 Å and 1 In at 2.60 Å, where Te had 2 Cu at 2.57 Å, 1 Al at 2.64 Å and 1 In at 2.81 Å (of which 2 Cu are now 3.34 to 3.58 Å away), and lies 1.2 Å off the site, and one In atom has moved 1.4 Å towards the defect's site."], "on_the_method": {"known_error": "Twenty donors' levels were 0.13 eV from measured ones on average, but the eight deeper than 0.1 eV were 0.3 off and the worst 1.2."}}, "run_times": {"this_property": ["Our DFT code, r²SCAN single point, 2 runs (8 atoms): 9 s (75 k-points) and 13 s (200 k-points) on 4 vCPUs (AMD EPYC).", "Our DFT code, r²SCAN single point with band energies, 3 runs (8 atoms): from 9 s (5×5×5 k-mesh, bands at 7 k-points) to 28 s (5×5×5 k-mesh, bands at 70 k-points) on 4 vCPUs, summing to 46 s.", "Our DFT code, HSE06 single point with band energies (8 atoms, 75 k-points, bands at 2 k-points): 67 s on 16 vCPUs (AMD EPYC).", "Our DFT code, r²SCAN DFPT Γ-point phonons, permittivity and Born charges with their ground state (8 atoms, 200 k-points, further k-points of its own for the field's response): 75 s on 16 vCPUs (AMD EPYC).", "pydefect, finite-size charge corrections, 12 runs: 2 to 3 s each on 4 vCPUs (AMD EPYC), summing to 27 s.", "Its runs, timed or not, include those on the perfect crystal, and the semilocal search for the defect's structures."]}}